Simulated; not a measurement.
{"formula": "VAs2O7", "space_group": "P2_1", "property": "magnetic ground state among collinear orders", "method": {"name": "r²SCAN+U (U = 1 eV on V)", "program": "dft", "known_error": "On oxides and halides with a U in our tests, it told rightly whether a magnet has a net moment or is an antiferromagnet in 158 of 184, missed measured ordered moments by 0.3 μB on average, and gave an order to 10 of 11 that really have none. Its competing phases and elements may have used one too. Put on one zero, their energies agreed within 0.13 meV per atom in nine of ten, but about one magnetic run in fifty ended in another state."}, "notes": ["The moments are spins alone, and a site's is that within a sphere whose radius is about 0.4 of its atom's shortest bond.", "A U can give moments to a compound with one d electron that really has none, as it does the metal SrVO₃, and VO₂, whose ions really pair."], "caution": "Some of these results are doubtful; see the notes after them.", "structure": {"cell": {"a": 4.957, "b": 7.979, "c": 7.265, "beta": 106.88}, "sites": [["V", "2a", 0.2124, 0, 0.2274], ["As", "2a", 0.2184, 0.2722, 0.5931], ["As", "2a", 0.4031, 0.6749, 0.009], ["O", "2a", 0.1099, 0.1698, 0.386], ["O", "2a", 0.0715, 0.8218, 0.3415], ["O", "2a", 0.156, 0.5277, 0.9537], ["O", "2a", 0.2818, 0.8677, 0.0233], ["O", "2a", 0.397, 0.1206, 0.7576], ["O", "2a", 0.3817, 0.1791, 0.1317], ["O", "2a", 0.4179, 0.4414, 0.594]], "relaxed_in": "r²SCAN+U (U = 1 eV on V)", "starting_structure": "a calculated one from the Open Quantum Materials Database"}, "values": {"magnetic_order": "antiferromagnetic", "kind_of_order_is_decided_in_this_method": true, "net_moment_μB_per_formula_unit": 0.0, "site_moments_μB": {"V": [0.8, -0.8]}, "list_of_orders": [{"order": "the ground state's order (spins opposed in all of the V–V pairs at 4.96 Å, none at 5.22 Å, all at 5.76 Å and none at 7.27 Å)", "energy_meV_per_magnetic_atom": -0.8}, {"order": "spins opposed in none of the V–V pairs at 4.96 Å, none at 5.22 Å, all at 5.76 Å and all at 7.27 Å", "energy_meV_per_magnetic_atom": -0.2}, {"order": "spins opposed in all of the V–V pairs at 4.96 Å, half at 5.22 Å, half at 5.76 Å and none at 7.27 Å", "energy_meV_per_magnetic_atom": -0.1}, {"order": "spins opposed in all of the V–V pairs at 4.96 Å, none at 5.22 Å, none at 5.76 Å and all at 7.27 Å", "energy_meV_per_magnetic_atom": -0.1}, {"order": "parallel spins", "energy_meV_per_magnetic_atom": 0}]}, "ground_state": {"method": "r²SCAN+U", "program": "dft", "energy_above_hull_meV_per_atom": 7}, "notes_on_the_results": {"notes": ["By their coarse meshes of k-points, the list's energies can be several meV off.", "The lowest orders that were compared lie within 1 meV per magnetic atom of each other, so in this method the crystal would order only below about 10 K, if at all, unless other pairs of spins couple more strongly.", "Spins are opposed in all of the V–V pairs at 4.96 Å and in none at 5.22 Å. The spins form (100) layers 2.0 to 2.7 Å apart, two up and two down.", "This is the lowest state found from 13 collinear starts. The list's distances and energies, per V, are from rougher runs with fewer k-points, on the structure relaxed from parallel spins. With the full k-points, and relaxed only where that promised a gain, this state lies 0.8 meV per V below parallel spins. Relaxing this order promised next to no gain, so its structure is the one to which the parallel start relaxed. The list leaves out further states, from −0.1 up.", "The electrons with a U may settle in several states, and this is the lowest that a search found in this cell."]}}